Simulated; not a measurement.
{"formula": "V6Fe7", "space_group": "R-3m", "property": "relaxed structure and formation energy", "method": {"name": "r²SCAN", "program": "dft", "known_error": "On magnetic metals in our tests, it missed measured formation enthalpies by 0.08 eV per atom and volumes by 2% on average. Its competing phases and elements may have used any of our builds. Put on one zero, their energies agreed within 0.13 meV per atom in nine of ten, but about one magnetic run in fifty ended in another state."}, "notes": ["A learned potential took the relaxation's first steps, and DFT finished it. No distortion of lower symmetry was looked for, except any that an order of spins or orbitals brings, so the crystal may be unstable against one.", "The hull is built from a list of measured and predicted phases of these elements, in the same method. Most of those were relaxed by a learned potential and then loosely by DFT, which in a few left the potential's cell as it was.", "In our tests the cohesive energies of 22 transition metals missed by 0.4 eV per atom on average, and a compound carries its elements' errors in proportion.", "The states at the Fermi level are averaged over about 0.1 eV.", "A label such as V1 counts that element's sites, in the structure's order.", "The formation energy is relative to bcc V and ferromagnetic bcc Fe.", "Our list of phases has no other structure of this formula, so none was compared.", "r²SCAN puts the magnetic metals Cr, Fe and Co too low in energy beside many of their compounds, so one that has been made can seem unstable, most of all where that element is among its competing phases. In our tests, the formation energies of CoSb, Co₂P, Zr₂Co, HfCo₂, FeGe, FeSi and Cr₃Si lay about 0.1 to 0.2 eV per atom above measured ones, but those of Pt's alloys with Cr or Fe (CrPt₃, FePt, FePt₃ and Fe₃Pt) lay about as far below.", "r²SCAN can give a metal moments that are too large, or that the real one lacks, and can choose the wrong order.", "r²SCAN's large moments on V made several metals' volumes over 5% too large in our tests."], "structure": {"cell": {"a": 4.694, "c": 25.188}, "sites": [["V", "6c", 0, 0, 0.1675], ["V", "6c", 0, 0, 0.3516], ["V", "6c", 0, 0, 0.4557], ["Fe", "3a", 0, 0, 0], ["Fe", "18h", 0.1661, 0.8339, 0.7439]], "relaxed_in": "r²SCAN", "before_relaxation": {"source": "a calculated one, made by putting other elements into a structure from the Materials Project or the Crystallography Open Database and relaxing it with the learned potential PET-OMat", "space_group": "R-3m", "cell": {"a": 4.655, "c": 24.895}, "sites": [["V", "6c", 0, 0, 0.1655], ["V", "6c", 0, 0, 0.3499], ["V", "6c", 0, 0, 0.4538], ["Fe", "3a", 0, 0, 0], ["Fe", "18h", 0.1642, 0.8358, 0.7431]]}}, "values": {"formation_energy_eV_per_atom": 0.013, "energy_above_hull_meV_per_atom": 126, "cohesive_energy_eV_per_atom": 4.66, "band_gap_eV": 0.0, "states_at_fermi_level_per_eV_per_atom": 0.86, "unenhanced_sommerfeld_coefficient_mJ_per_K2_per_mol_of_atoms": 2.02, "density_g_per_cm3": 7.22, "volume_Å3_per_atom": 12.32, "magnetic_order": "ferrimagnetic", "kind_of_order_is_decided_in_this_method": true, "net_moment_μB_per_formula_unit": 7.89, "dimensions_of_bonding": 3, "is_polar": false, "nearest_neighbours_Å": {"V–V": 2.23, "Fe–Fe": 2.34, "V–Fe": 2.61}, "neighbours": {"V1": "6 Fe (3 at 2.61 and 3 at 2.65 Å) and 9 V (3 at 2.71, 3 at 2.92 and 3 at 2.94 Å)", "V2": "4 V (1 at 2.62 and 3 at 2.86 Å) and 12 Fe (3 at 2.75, 3 at 2.76 and 6 at 2.78 Å)", "V3": "8 V (1 at 2.23 and 7 at 2.62 to 2.94 Å) and 6 Fe at 2.61 Å", "Fe1": "6 Fe at 2.37 Å and 6 V at 2.75 Å [icosahedron]", "Fe2": "5 Fe (2 at 2.34, 2 at 2.36 and 1 at 2.37 Å) and 7 V at 2.61 to 2.78 Å [icosahedron]"}, "lowest_mixture_of_other_formulas": [{"formula": "VFe2", "space_group": "I4/mmm", "share_of_atoms": 0.692, "formation_energy_eV_per_atom": -0.127, "structure_is_by_analogy": true}, {"formula": "V3Fe", "space_group": "P4/mmm", "share_of_atoms": 0.308, "formation_energy_eV_per_atom": -0.085, "structure_is_by_analogy": true}], "energy_above_that_mixture_meV_per_atom": 126}, "notes_on_the_results": {"notes": ["The relaxed crystal is itself among the listed phases, one built by analogy with a form of Ta₆Fe₇."]}, "run_times": {"relaxation_and_ground_state": ["The learned potential PET-OMat, first guess at the structure, which DFT may not use (13 atoms): 8 s on 4 vCPUs (Intel Xeon).", "r²SCAN single point, 4 runs (13 atoms, spin-polarised): from 21 s (64 k-points) to 93 s (196 k-points, light settings) on 4 vCPUs, summing to 3.1 min.", "r²SCAN relaxation, 4 runs (13 atoms, 256 k-points, spin-polarised): from 32 s to 2.1 min (both of those: 6 steps) on 4 vCPUs (Intel Xeon 6975P-C), summing to 4.5 min.", "r²SCAN single point, 15 runs: from 12 s to 2.9 min (both of those: 13 atoms, 242 k-points, spin-polarised, light settings) on 4 vCPUs, summing to 13 min.", "r²SCAN single point, 8 runs (spin-polarised): from 12 s (26 atoms, 98 k-points, light settings) to 66 s (13 atoms, 242 k-points, light settings) on 16 vCPUs, summing to 4.3 min.", "r²SCAN single point, 5 runs (spin-polarised, light settings): from 4 s (26 atoms, 128 k-points) to 5 s (13 atoms, 242 k-points) on one H100 GPU, summing to 22 s.", "r²SCAN single point with band energies (13 atoms, 578 k-points, bands at 154 k-points, spin-polarised): 76 s on 4 vCPUs (AMD EPYC 9R45).", "Together these used 2.6 vCPU-hours and 22 s of an H100."]}}